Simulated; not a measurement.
{"title": "Dissociative adsorption, on bare monoclinic ZrO₂(-111): NH₃ dissociates at a bond to H", "sort": "dissociative adsorption", "process": "Steps of this sort occur in chemical vapour and atomic layer deposition. These molecules and this surface are one of many combinations that were calculated for comparison, and need not be a working process.", "equation": "NH₃ → NH₂* + H*", "notation": "A star marks what is bound to the surface.", "surface": "bare monoclinic ZrO₂(-111)", "molecules": ["NH₃, ammonia"], "series": [{"series": "on several surfaces: NH₃ dissociates at a bond to H", "what_changes": "the surface", "here": "bare monoclinic ZrO₂(-111)"}, {"series": "on bare monoclinic ZrO₂(-111): HY dissociates at a bond to H", "what_changes": "the molecule HY", "here": "NH₃"}], "method": {"slab": "The slab was cut from the bulk crystal, with 3 trilayers, of which the lowest is held. Its back is bare and relaxed. The cell has r²SCAN+rVV10's own lattice constants. For this record DFT relaxed all but the 36 held atoms of the slab's 108 (Zr₃₆O₇₂), in a periodic cell of 11.97 by 12.18 Å at 114° (1.33 nm²) that is 22.5 Å high. Any DFT that went into making the slab beforehand, as for its lattice constants, was done in our DFT code, another plane-wave PAW code.", "dft": "Plane-wave PAW DFT in VASP 6.6.1, with a cutoff of 500 eV, the Γ point alone, Gaussian smearing of 0.01 eV and a dipole correction. Each gas is one molecule in a box, at the same cutoff. The PAW datasets are VASP's H_GW, N_GW_new, O_GW_new and Zr_sv_GW, whose projectors are applied in real space on slabs. Structures were converged on r²SCAN+rVV10's own forces, to 0.03 eV/Å unless a doubt says otherwise, by our optimiser, in which a learned potential only chooses the next point. Each energy is then a single point from a fresh start, with its total moment held at a whole number. Where a closed shell on a slab had orbitals that polarise easily, or a narrow gap, a start with opposed moments was tried too, and a triplet if that won, if the gap was narrow or, in r²SCAN+rVV10, if one atom had filled and empty levels close together. A molecule with a small gap was tried at other total moments. Other methods began from r²SCAN+rVV10's moments, and on a slab kept an open shell's total. The lowest state is given, and that search can miss a lower one. The values in HSE06-D3(BJ), rev-vdW-DF2 and RPBE are such single points on r²SCAN+rVV10's structures, and not those methods' own minima or saddles. RPBE has no dispersion term, so can put a state that dispersion binds, as it does a large adsorbed molecule, far too high. Short launches in RPBE start each run, seed its spins, and print the charges of r²SCAN+rVV10's orbitals, which they then hold still. Their energies and forces, of which VASP can warn, aren't used.", "search": "Paths were searched with the potential PET-MAD (PET-MAD-S 1.6, learned from r²SCAN without spin), with D3(BJ) added. From 8 choices of reacting atoms it relaxed 192 poses with the bonds half made, tried to climb from 12 of them to saddles, and drove the bonds from 20 other starts, and found 29 paths, repeats included. The choices were of these sorts: with the molecule's H brought to an O atom bonded to two Zr, and its N to a Zr atom bonded to six O, across the bond between those; with the molecule's H brought to an O atom bonded to two Zr, and its N to a Zr atom bonded to six O; with the molecule's H brought to an O atom bonded to three Zr, and its N to a Zr atom bonded to six O, across the bond between those; with the molecule's H brought to an O atom bonded to three Zr, and its N to a Zr atom bonded to six O; with the molecule's H brought to an O atom bonded to four Zr, and its N to a Zr atom bonded to six O; with the molecule's H brought to an O atom bonded to four Zr, and its N to a Zr atom bonded to six O, across the bond between those. A second learned potential made 136 further searches for saddles and relaxed 200 poses of the adsorbed gas. 3 of the lowest paths were then tried in DFT. The record gives one that runs downhill from the gas if there is one, and otherwise the lowest, preferring those without side reactions. Each saddle has a negative curvature in DFT, and was followed down on both sides. A lower path, or another reaction altogether, may exist. Any barrier between the gas and the path's start wasn't searched for in DFT.", "zero_point_terms": "They are harmonic, from the vibrations of 14 atoms at and around the reacting bonds, with all the others held. Each is for r²SCAN+rVV10's own states, and needn't suit a method whose value is between others. DFT's are from central differences of 0.03 Å, which soften the turning of an X–H, so that a free H₂'s or HF's reads up to about 200i cm⁻¹. "}, "known_errors": ["This sort of step missed our check against measurements. Against 2 measured activation energies of water's and methanol's sticking on Si(001), with zero-point terms added, r²SCAN+rVV10 was off by 0.45 eV on average (123% of their mean size), and too low in each. On the same structures the error was 0.27 eV (74%) in HSE06-D3(BJ), 0.33 eV (92%) in rev-vdW-DF2, 0.15 eV (40%) in RPBE. An apparent activation energy of sticking is only a rough measure of the saddle's energy from the gas. No precursor was checked. These checks, and any counts of repeated searches, are from calculations in our DFT code, another code. On our DFT code's structures for 81 cases, VASP's barriers and energies differed from that code's by a mean 0.016 eV in r²SCAN+rVV10 (1.4% of their mean size), by 0.009 eV or less in HSE06-D3(BJ) and RPBE (under 1%), and by 0.031 eV in rev-vdW-DF2 (3%). In the 38 quickest of 64 cases that were repeated whole, r²SCAN+rVV10's values differed by a median 0.013 eV (1%). But three of those searches ended with another path or site, and had values up to fourfold, or 1.5 eV, apart.", "In 97 random steps of this kind, searched with one potential, a second search with twice the tries found a path more than 0.1 eV lower, or one with no barrier, in 16, where barriers averaged 0.9 eV. Three slower ones hadn't ended, and neither search can find a mechanism that wasn't among its routes.", "In our DFT code, a finer k-mesh moved barriers and reaction energies by under 0.01 eV on average (under 1%), and by 0.17 eV at most.", "Energies are electronic ones, extrapolated to no smearing, with no zero-point, thermal or entropy terms and no spin–orbit coupling. They hold for this slab and coverage, and the slab's size wasn't varied for this case."], "reacting_bonds": {"site_and_mechanism": "with the molecule's H brought to an O atom bonded to two Zr, and its N to a Zr atom bonded to six O", "bonds_to_form": ["H110–O107", "N109–Zr93"], "bonds_to_break": ["H110–N109"]}, "outcome": "One saddle was found on the path.", "values": [{"quantity": "barrier", "definition": "The energy of the saddle less that of the path's start.", "eV": {"r²SCAN+rVV10": 0.69, "HSE06-D3(BJ)": 0.7, "rev-vdW-DF2": 0.69, "RPBE": 0.77}, "agreement": "The slab's 3 methods with dispersion span 0.01 eV, or 1% of r²SCAN+rVV10's value.", "zero_point_term_to_add_eV": {"r²SCAN+rVV10": -0.12}}, {"quantity": "saddle's energy from the gas", "definition": "The energy of the saddle less that of the reactants apart. It's negative where the saddle lies below the gas's level.", "eV": {"r²SCAN+rVV10": -0.63, "HSE06-D3(BJ)": -0.6, "rev-vdW-DF2": -0.53, "RPBE": 0.08}, "agreement": "The slab's 3 methods with dispersion agree on the sign, and span 0.10 eV, or 16% of r²SCAN+rVV10's value. RPBE, without dispersion, has the opposite sign to r²SCAN+rVV10.", "zero_point_term_to_add_eV": {"r²SCAN+rVV10": 0.0}}, {"quantity": "reverse barrier", "definition": "The energy of the saddle less that of the path's end.", "eV": {"r²SCAN+rVV10": 0.01, "HSE06-D3(BJ)": 0.03, "rev-vdW-DF2": -0.01, "RPBE": 0.05}, "agreement": "The slab's 3 methods with dispersion lie on both sides of zero, and span 0.04 eV.", "zero_point_term_to_add_eV": {"r²SCAN+rVV10": -0.04}}, {"quantity": "adsorption energy", "definition": "The energy of the path's start less that of the reactants apart. It's negative where the gas binds, before it reacts. Only places near the reacting sites were searched.", "eV": {"r²SCAN+rVV10": -1.32, "HSE06-D3(BJ)": -1.29, "rev-vdW-DF2": -1.22, "RPBE": -0.69}, "agreement": "The slab's 3 methods with dispersion agree on the sign, and span 0.10 eV, or 8% of r²SCAN+rVV10's value. RPBE, without dispersion, has the same sign as r²SCAN+rVV10.", "zero_point_term_to_add_eV": {"r²SCAN+rVV10": 0.11}}, {"quantity": "reaction energy", "definition": "The energy of the path's end less that of the reactants apart. It's negative where the step releases energy. The product is the minimum in which this path ends, and may not be the lowest.", "eV": {"r²SCAN+rVV10": -0.64, "HSE06-D3(BJ)": -0.62, "rev-vdW-DF2": -0.53, "RPBE": 0.03}, "agreement": "The slab's 3 methods with dispersion agree on the sign, and span 0.11 eV, or 17% of r²SCAN+rVV10's value.", "zero_point_term_to_add_eV": {"r²SCAN+rVV10": 0.04}}, {"quantity": "reaction energy to the lowest product found", "definition": "The same equation's energy, to the lowest product of a separate search over sites and conformers, which a learned potential proposed and DFT relaxed. No path to that product was calculated. This case's series take this value. Its route or site, before it relaxed: with the molecule's H brought to an O atom bonded to two Zr, and its N to a Zr atom bonded to six O, across the bond between those. In it Zr97 is bonded to O76, O73, O94, O107, O103, O100 and N109; O107 is bonded to H110, Zr97 and Zr83; N109 is bonded to H112, H111, Zr90 and Zr97; H110 is bonded to O107.", "eV": {"r²SCAN+rVV10": -1.13, "HSE06-D3(BJ)": -1.11, "rev-vdW-DF2": -0.97, "RPBE": -0.25}, "agreement": "The slab's 3 methods with dispersion agree on the sign, and span 0.16 eV, or 14% of r²SCAN+rVV10's value. RPBE, without dispersion, has the same sign as r²SCAN+rVV10."}], "rate_constants": {"about": "log₁₀ of rates in s⁻¹ over one saddle at one site, by harmonic transition-state theory. Each takes its method's energies, and r²SCAN+rVV10's quantum vibrations of the atoms that the zero-point terms cover, with those under 50 cm⁻¹ raised to that. The spread is that of the methods with dispersion. It isn't the whole error, since tunnelling, other paths, anharmonic motion and the other atoms' entropy are left out. None is given where a barrier is too low for the theory, or from a molecule that the method binds by under 3kT. They haven't been checked against measurements, and aren't rates of growth or etching.", "tables": [{"of": "From the path's start over the saddle. The molecule can desorb instead, so this doesn't rank gases by how readily they react.", "rates": [{"celsius": 100, "log10_per_second": {"r²SCAN+rVV10": 4.4, "HSE06-D3(BJ)": 4.3, "rev-vdW-DF2": 4.4, "RPBE": 3.3}, "spread_in_decades": 0.1}, {"celsius": 200, "log10_per_second": {"r²SCAN+rVV10": 6.0, "HSE06-D3(BJ)": 6.0, "rev-vdW-DF2": 6.1, "RPBE": 5.2}, "spread_in_decades": 0.1}, {"celsius": 300, "log10_per_second": {"r²SCAN+rVV10": 7.1, "HSE06-D3(BJ)": 7.0, "rev-vdW-DF2": 7.1, "RPBE": 6.4}, "spread_in_decades": 0.1}, {"celsius": 400, "log10_per_second": {"r²SCAN+rVV10": 7.8, "HSE06-D3(BJ)": 7.8, "rev-vdW-DF2": 7.9, "RPBE": 7.2}, "spread_in_decades": 0.1}]}]}, "notes": ["HSE06-D3(BJ)'s exact exchange is on VASP's coarser grid (PRECFOCK = Fast). "], "states": {"about": "All of these are r²SCAN+rVV10's, unless a key names another method. An atom's number is its place in the cell, and a bonded neighbour is any atom within about 1.3 times the sum of the covalent radii, which at a saddle can be a mere contact. Energies count from the surface before the step, with any arriving gas far away. An imaginary wavenumber is from DFT's curvature along a direction that the optimiser's model gave, so its size is roughly a lower limit. Stiff vibrations are the harmonic ones above 1300 cm⁻¹, of the atoms around the reacting bonds alone. A slab's gap and edges are those of the whole thin slab at its k-points, surface states and underside included, so they aren't the material's own. Where a molecule has no bound empty level, its LUMO is a state of its box. The dipole is the whole cell's, and is positive where its positive end is on top. Bader's charges are from VASP's smooth valence density, in basins that critic2 found, and in tests lay up to 0.23 e from those of our DFT code (about 6% of Si's, and 10% of H's). ", "in_order": [{"state": "the surface before the step", "is": "a minimum", "bonded_neighbours_Å": {"Zr93": "O72 2.02, O105 2.08, O86 2.11, O96 2.17, O81 2.24, O100 2.24", "O107": "Zr97 1.98, Zr83 1.98"}, "bader_charges_e": {"Zr93": 2.65, "O107": -1.21}, "gap_eV": {"r²SCAN+rVV10": 4.16, "HSE06-D3(BJ)": 5.25}, "band_edges_from_the_vacuum_eV": {"r²SCAN+rVV10": {"highest_filled": -6.88, "lowest_empty": -2.72}, "HSE06-D3(BJ)": {"highest_filled": -7.57, "lowest_empty": -2.32}}, "dipole_e_Å": 0.0}, {"state": "the arriving gas", "is": "a molecule of NH₃", "lengths_Å": {"H110–N109": 1.01}, "stiff_vibrations_per_cm": [1663, 1665, 3449, 3570, 3574], "bonded_neighbours_Å": {"N109": "H111 1.01, H110 1.01, H112 1.01", "H110": "N109 1.01"}, "bader_charges_e": {"N109": -1.23, "H110": 0.41}, "homo_lumo_gap_eV": {"r²SCAN+rVV10": 6.21, "HSE06-D3(BJ)": 6.75}}, {"state": "the path's start", "is": "a minimum", "energy_eV": -1.32, "lengths_Å": {"H110–O107": 2.2, "N109–Zr93": 2.38, "H110–N109": 1.03}, "stiff_vibrations_per_cm": [1635, 1650, 3325, 3496, 3556], "bonded_neighbours_Å": {"Zr93": "O105 2.09, O72 2.11, O86 2.13, O96 2.18, O81 2.24, O100 2.32, N109 2.38", "O107": "Zr97 2.00, Zr83 2.01", "N109": "H112 1.01, H111 1.02, H110 1.03, Zr93 2.38", "H110": "N109 1.03"}, "bader_charges_e": {"Zr93": 2.67, "O107": -1.24, "N109": -1.33, "H110": 0.52, "sum over the atoms from the gas": 0.07}, "gap_eV": {"r²SCAN+rVV10": 4.15, "HSE06-D3(BJ)": 5.24}, "dipole_e_Å": 0.42}, {"state": "the saddle", "is": "a saddle", "energy_eV": -0.63, "lengths_Å": {"H110–O107": 1.09, "N109–Zr93": 2.19, "H110–N109": 1.56}, "angles_deg": {"N109–H110–O107": 171, "H110–N109–Zr93": 98}, "stiff_vibrations_per_cm": [1375, 1535, 1668, 3441, 3530], "bonded_neighbours_Å": {"Zr93": "O105 2.10, O86 2.15, O96 2.18, O72 2.23, O81 2.27, O100 2.38, N109 2.19", "O107": "H110 1.09, Zr97 2.13, Zr83 2.14", "N109": "H111 1.02, H112 1.02, Zr93 2.19", "H110": "O107 1.09"}, "bader_charges_e": {"Zr93": 2.67, "O107": -1.33, "N109": -1.37, "H110": 0.62, "sum over the atoms from the gas": 0.04}, "gap_eV": {"r²SCAN+rVV10": 3.66, "HSE06-D3(BJ)": 4.69}, "dipole_e_Å": 0.12}, {"state": "the path's end", "is": "a minimum", "energy_eV": -0.64, "lengths_Å": {"H110–O107": 1.01, "N109–Zr93": 2.12, "H110–N109": 1.92}, "stiff_vibrations_per_cm": [1518, 2978, 3461, 3555], "bonded_neighbours_Å": {"Zr93": "O105 2.12, O86 2.16, O96 2.17, O81 2.27, O72 2.29, O100 2.40, N109 2.12", "O107": "H110 1.01, Zr97 2.16, Zr83 2.18", "N109": "H111 1.01, H112 1.02, Zr93 2.12", "H110": "O107 1.01"}, "bader_charges_e": {"Zr93": 2.66, "O107": -1.35, "N109": -1.39, "H110": 0.65, "sum over the atoms from the gas": 0.06}, "gap_eV": {"r²SCAN+rVV10": 3.39, "HSE06-D3(BJ)": 4.39}, "dipole_e_Å": 0.09}]}, "structures": {"about": "Positions in Å of the reacting groups and the atoms that hold them, with the vacuum along +z. The slab is periodic in its plane, so two bonded atoms may be printed a cell apart. The minima and saddles are r²SCAN+rVV10's.", "the path's start": "O72 -1.10 6.63 11.68; O81 -3.17 7.47 12.90; Zr83 2.10 9.25 13.36; O86 0.89 7.58 13.54; Zr93 -1.15 7.01 13.75; O96 0.12 5.25 13.92; Zr97 -0.54 10.98 13.89; O100 -1.80 9.17 14.29; O105 -2.35 5.43 14.38; O107 0.95 10.00 14.82; N109 -0.51 7.44 16.01; H110 0.04 8.30 15.89; H111 -1.29 7.67 16.62; H112 0.05 6.74 16.46", "the saddle": "O72 -1.11 6.61 11.68; O81 -3.15 7.49 12.94; Zr83 2.14 9.20 13.27; O86 0.89 7.59 13.36; Zr93 -1.12 7.05 13.86; O96 0.14 5.28 13.96; Zr97 -0.61 11.00 13.85; O100 -1.84 9.27 14.31; O105 -2.34 5.42 14.38; O107 0.85 9.84 14.86; N109 -0.34 7.68 15.81; H110 0.42 8.96 15.33; H111 -1.02 8.05 16.46; H112 0.25 7.04 16.33", "the path's end": "O72 -1.11 6.61 11.67; O81 -3.14 7.49 12.97; Zr83 2.16 9.20 13.26; O86 0.90 7.61 13.41; Zr93 -1.12 7.04 13.92; O96 0.14 5.28 13.97; Zr97 -0.63 11.02 13.84; O100 -1.83 9.30 14.33; O105 -2.35 5.38 14.37; O107 0.88 9.88 14.89; N109 -0.51 7.54 15.89; H110 0.50 9.08 15.35; H111 -1.13 8.07 16.48; H112 -0.02 6.87 16.48"}, "run_times": ["search for the step's paths with the learned potential PET-MAD and D3(BJ) (112 atoms): 4,337 s on 16 vCPUs (AMD EPYC).", "first guesses at the step's saddles with the learned potential PET-MAD and D3(BJ) (112 atoms): 359 s on 16 vCPUs (AMD EPYC).", "searches for saddles and their ends with a learned potential, and not DFT, 3 runs (112 atoms): 10 to 184 s each on one shared H100.", "turning groups about their bonds, with no energies: 3 s on 4 vCPUs (Intel Xeon).", "relaxations with a learned potential, and not DFT, 2 runs (112 atoms): 29 to 66 s each on one shared H100.", "checks of the proposed structures with the learned potential PET-MAD and D3(BJ), 2 runs (112 atoms): 20 to 138 s each on 8 vCPUs (Intel Xeon).", "r²SCAN+rVV10 relaxation in VASP, with the learned potential PET-MAD choosing the steps, 7 runs (108 to 112 atoms): 429 to 967 s each on 32 vCPUs (AMD EPYC, Intel Xeon).", "r²SCAN+rVV10 single point in VASP, after a rough start in RPBE, 10 runs (108 to 112 atoms): 256 to 425 s each on 32 vCPUs (AMD EPYC, Intel Xeon).", "r²SCAN+rVV10 relaxation of a molecule in VASP, with the learned potential PET-MAD choosing the steps (4 atoms): 134 s on 8 vCPUs (AMD EPYC).", "r²SCAN+rVV10 single point of a molecule in VASP, after a rough start in RPBE (4 atoms): 120 s on 8 vCPUs (AMD EPYC).", "r²SCAN+rVV10 search for saddles and their ends in VASP, with the learned potential PET-MAD choosing the steps (112 atoms): 4,199 s on 32 vCPUs (Intel Xeon).", "search for the lowest product with the learned potential PET-MAD and D3(BJ) (112 atoms): 418 s on 16 vCPUs (AMD EPYC).", "rev-vdW-DF2 single point in VASP, after a rough start in RPBE, 5 runs (108 to 112 atoms): 293 to 428 s each on 16 vCPUs (AMD EPYC, Intel Xeon).", "RPBE single point in VASP, after a rough start in RPBE, 5 runs (108 to 112 atoms): 187 to 354 s each on 16 vCPUs (AMD EPYC, Intel Xeon).", "HSE06-D3(BJ) single point in VASP, after a rough start in RPBE, 5 runs (108 to 112 atoms): 767 to 1,005 s each on 32 vCPUs (AMD EPYC, Intel Xeon).", "rev-vdW-DF2 single point of a molecule in VASP, after a rough start in RPBE (4 atoms): 33 s on 8 vCPUs (Intel Xeon).", "RPBE single point of a molecule in VASP, after a rough start in RPBE (4 atoms): 15 s on 8 vCPUs (Intel Xeon).", "HSE06-D3(BJ) single point of a molecule in VASP, after a rough start in RPBE (4 atoms): 26 s on 8 vCPUs (Intel Xeon).", "r²SCAN+rVV10 force constants by finite differences in VASP, 4 runs (108 to 112 atoms): 5,970 to 8,765 s each on 32 vCPUs (AMD EPYC, Intel Xeon).", "r²SCAN+rVV10 force constants by finite differences in VASP (4 atoms): 578 s on 8 vCPUs (Intel Xeon)."]}